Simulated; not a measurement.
{"formula": "Mn3IrGe", "space_group": "P2_13", "property": "dilute substitutional solute", "of": {"solute": "Ga"}, "method": {"name": "r²SCAN supercell, relaxed in a fixed cell and corrected for its strain", "program": "dft", "known_error": "In pure non-magnetic metals, plain r²SCAN missed 22 measured heats of solution by 0.13 eV on average and up to 0.5, 32 changes of volume by 0.6 Å³ and up to 3.8, with transition metals' the worst, and 18 bindings with a vacancy by 0.07 eV and up to 0.2, and all three heats at saturation were 0.3 to 0.7 eV too high; no compound was checked; no magnet was checked in this functional."}, "notes": ["One atom of Ga took the place of one of Ge or Mn or Ir in a ferrimagnetic supercell of 60 atoms that repeats every 9.3 Å, and the atoms were relaxed in the fixed cell. Each of five unlike sites was calculated.", "The values leave out spin–orbit coupling.", "The remaining notes are on the crystal's structure and ground state.", "A non-collinear magnetic order, of which none was calculated, may be lower.", "r²SCAN can give a metal moments that are too large, or that the real one lacks, and can choose the wrong order.", "r²SCAN's large moments on Mn made several metals' volumes over 5% too large in our tests."], "caution": "The crystal's structure or ground state is in some doubt; see the notes after the results.", "values": {"replaces": "Ge", "heat_of_solution_from_its_element_eV": -0.45, "chemical_potential_of_the_replaced_atom_for_that_heat_from_its_element_eV": -0.21, "heat_of_solution_at_saturation_eV": -0.08, "change_of_volume_Å3_per_solute_atom": 0.5}, "structure": {"cell": {"a": 6.638}, "sites": [["Mn", "12b", 0.0472, 0.1314, 0.7937], ["Ir", "4a", 0.5642, 0.5642, 0.5642], ["Ge", "4a", 0.1891, 0.1891, 0.1891]], "relaxed_in": "r²SCAN", "starting_structure": "a calculated one from the Materials Project"}, "ground_state": {"method": "r²SCAN", "program": "dft", "energy_above_hull_meV_per_atom": 0, "magnetic_order": "ferrimagnetic", "kind_of_order_is_decided_in_this_method": false}, "notes_on_the_results": {"notes": ["Its heat of solution on Ge is −0.45 eV, counted from α-Ga (space group Cmce), so dissolving it gives off heat. That is for the growth of the host that favours the solute most, with a chemical potential, counted from the element at 0 K, of −0.21 eV for Ge, in equilibrium with solid Mn₃Ir (structure by analogy). The heat would be −0.08 eV on Mn, 0.11 eV on Mn, 0.12 eV on Mn and 1.09 eV on Ir, in the growth that favours each. So those differences needn't be site preferences. The Ga prefers the site of Ge to that of Mn by 0.39 eV where the host is grown poorest in Ge or Ir, and the site of Ge to that of Mn by 0.33 eV where it is poorest in Mn. At saturation the heat on Ge is −0.08 eV, with chemical potentials, counted from the elements at 0 K, of −0.37 eV for Ga and −0.21 eV for Ge, in equilibrium with solid Mn₅Ge₃ from the Materials Project, solid Mn₃Ir (structure by analogy) and solid MnIr₂Ga₄ (structure by analogy). That heat depends on how stable solid Mn₃Ir and solid MnIr₂Ga₄ really are, for which only a predicted structure was used. With little or no cost even then, it may dissolve far beyond the dilute limit, or form a compound that isn't listed.", "With the Ga on Ge, relaxing moves the nearest atoms: 3 Ir by 0.04 Å outwards on average; 9 Mn by 0.02 Å inwards on average. The Ga ends 0.04 Å off the site, and as nearest neighbours has 3 Ir at 2.52 Å and 9 Mn at 2.64 to 2.84 Å. By the cell's stress and the host's bulk modulus, each atom of Ga would swell the crystal by 0.5 Å³, or 4% of a mean atom's volume. The Ga has next to no moment. It changes the crystal's net moment by +0.34 μB.", "On Mn the Ga would change the volume by +1.0 Å³, and has 3 Ir at 2.66 to 2.79 Å, 6 Mn at 2.72 to 2.85 Å and 3 Ge at 2.80 to 2.93 Å. On Mn it would change the volume by +1.0 Å³, and has 6 Mn at 2.62 to 2.83 Å, 3 Ir at 2.72 to 2.85 Å and 3 Ge at 2.72 to 2.94 Å. On Mn it would change the volume by +1.3 Å³, and has 3 Ir at 2.66 to 2.93 Å, 6 Mn at 2.73 to 2.83 Å and 3 Ge at 2.76 to 2.91 Å. On Ir it would change the volume by +2.4 Å³, and has 3 Ge at 2.53 to 2.63 Å and 9 Mn at 2.64 to 2.91 Å.", "No site between the atoms was calculated. Each cell was relaxed again after the Ga had been pushed 0.3 Å off its place, so that no symmetry could hold it. That gained no more than 0.02 eV. A lower form may still have been missed. Zero-point motion and the entropy of vibrations are left out.", "The remaining notes are on the crystal's structure and ground state.", "The magnetic order is undecided, since the lowest states are too close to rank with confidence.", "In its magnetic order, a distortion strains the crystal by up to 1.6% and shifts atoms by up to 0.07 Å, which is averaged out in the structure that is given."]}, "run_times": {"this_property": ["Choice of a supercell: 2 s on 16 vCPUs (AMD EPYC).", "r²SCAN single point, 8 runs (spin-polarised): from 3.7 min (20 atoms, 504 k-points) to 18 min (60 atoms, 168 k-points) on 16 vCPUs, summing to 90 min.", "r²SCAN relaxation in a fixed cell, 15 runs (60 atoms, 3×3×3 k-mesh, spin-polarised): from 2.9 min to 9.6 min (both of those: 5 steps) on 16 vCPUs, summing to 83 min.", "Together these used 46 vCPU-hours.", "Its runs, timed or not, include those on the perfect crystal, but not any shared ones behind its elements' energies and its competing phases."]}}